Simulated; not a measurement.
{"formula": "Sr2GeO4", "space_group": "Fddd", "property": "effective masses", "method": {"name": "r²SCAN without spin–orbit coupling or phonons, as the bare bands' conductivity masses, averaged over each edge's carriers at 300 K", "program": "The DFT code and BoltzTraP2 26.3.1", "known_error": "We have no test on bands as narrow as its holes', whose masses depend strongly on the functional, and whose real carriers often hop as small polarons, while in our tests the electrons' masses of 12 semiconductors were 8% off HSE06's."}, "notes": ["A carrier's mass is the harmonic mean over directions.", "The distance to the next band is the least at one k-point, among the states within 0.1 eV of the edge.", "Coordinates of k are in the reciprocal axes of the conventional cell.", "The remaining notes are on the crystal's structure and ground state.", "The gap in r²SCAN is typically 20 to 30% too narrow, by our tests."], "structure": {"origin_choice": 2, "cell": {"a": 6.574, "b": 10.463, "c": 13.05}, "sites": [["Sr", "16f", 0.125, 0.439, 0.125], ["Ge", "8a", 0.125, 0.125, 0.125], ["O", "32h", 0.0327, 0.2689, 0.4441]], "relaxed_in": "r²SCAN", "starting_structure": "a calculated one from the Alexandria database"}, "values": {"electron_mass_mₑ": 0.42, "electron_masses_by_direction_mₑ": {"along b": 0.38, "along a": 0.41, "along c": 0.46}, "electron_density_of_states_mass_mₑ": 0.41, "effective_density_of_conduction_states_at_300_K_per_cm3": 6.6e+18, "conduction_bottom_at": "Γ", "distance_to_the_next_conduction_band_eV": 1.48, "hole_mass_mₑ": 3.0, "hole_masses_by_direction_mₑ": {"along b": 2.8, "along a": 2.8, "along c": 3.5}, "hole_density_of_states_mass_mₑ": 6.1, "effective_density_of_valence_states_at_300_K_per_cm3": 3.8e+20, "valence_top_at": "near k = (0, 0.62, 0)", "distance_to_the_next_valence_band_eV": 0.0}, "ground_state": {"method": "r²SCAN", "program": "dft", "energy_above_hull_meV_per_atom": 22, "magnetic_order": "none"}, "notes_on_the_results": {"notes": ["The remaining notes are on the crystal's structure and ground state.", "The crystal lies 22 meV per atom above another structure of this formula, one from the Materials Project in space group Pna2_1."]}, "run_times": {"this_property": ["r²SCAN single point with band energies, 3 runs (14 atoms, 45 k-points): from 5 s (bands at 1 k-point) to 15 s (bands at 57 k-points) on 4 vCPUs (AMD EPYC), summing to 32 s.", "r²SCAN single point with band energies, 4 runs (14 atoms, 45 k-points): from 15 s (bands at 255 k-points) to 18 s (bands at 320 k-points) on 16 vCPUs (AMD EPYC), summing to 67 s.", "BoltzTraP2, band interpolation and Boltzmann transport (14 atoms, 7 bands, 607 irreducible k-points): 21 s on 4 vCPUs (AMD EPYC).", "Together these used 21 vCPU-minutes."]}}